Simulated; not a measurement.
{"formula": "C16H12Cl2N4Zn", "space_group": "P-1", "property": "relaxed structure and formation energy", "method": {"name": "r²SCAN+rVV10", "program": "dft", "known_error": "On molecular and organic crystals with hydrogen in our tests, none with a Hubbard U, it put 14 formation energies 0.1 eV per atom below their measured enthalpies, and made volumes 5% too small, on average. Its competing phases and elements may have used any of our builds. Put on one zero, their energies agreed within 0.13 meV per atom in nine of ten, but about one magnetic run in fifty ended in another state."}, "notes": ["The hull is built from a list of measured and predicted phases of these elements, in the same method. Most of those were relaxed by a learned potential and then loosely by DFT, which in a few left the potential's cell as it was.", "The formation energy leaves out zero-point energy, which matters with so much hydrogen.", "The cohesive energy is relative to free atoms, and not to free molecules.", "An organic compound can lie far above the hull and still keep, since its bonds change only over high barriers.", "The groups are judged by their atoms' distances, and leave out bonds to metals.", "A label such as C1 counts that element's sites, in the structure's order.", "The formation energy is relative to hcp Zn, graphite, N₂ molecules, H₂ molecules and Cl₂ molecules.", "Our list of phases has no other structure of this formula, so none was compared.", "In a crystal of molecules, the gap in r²SCAN+rVV10 was typically 35 to 45% narrower than by G₀W₀ in our tests."], "structure": {"cell": {"a": 7.854, "b": 8.758, "c": 11.67, "alpha": 83.31, "beta": 87.29, "gamma": 72.96}, "sites": [["Zn", "2i", 0.1464, 0.3361, 0.2448], ["C", "2i", 0.2042, 0.1577, 0.4721], ["C", "2i", 0.2337, 0.4741, 0.0189], ["C", "2i", 0.231, 0.9867, 0.9825], ["C", "2i", 0.2783, 0.096, 0.5813], ["C", "2i", 0.2642, 0.6633, 0.5023], ["C", "2i", 0.3239, 0.4926, 0.9133], ["C", "2i", 0.2951, 0.8526, 0.0591], ["C", "2i", 0.3258, 0.0122, 0.88], ["C", "2i", 0.341, 0.595, 0.6102], ["C", "2i", 0.3408, 0.7585, 0.4282], ["C", "2i", 0.4261, 0.2795, 0.4299], ["C", "2i", 0.4488, 0.2362, 0.0701], ["C", "2i", 0.4829, 0.9023, 0.8533], ["C", "2i", 0.4583, 0.7395, 0.0355], ["C", "2i", 0.5015, 0.2122, 0.5401], ["C", "2i", 0.4931, 0.6231, 0.6441], ["N", "2i", 0.2762, 0.2475, 0.398], ["N", "2i", 0.2943, 0.3488, 0.0957], ["N", "2i", 0.4245, 0.1206, 0.6145], ["N", "2i", 0.4755, 0.3902, 0.8867], ["H", "2i", 0.0872, 0.1312, 0.4441], ["H", "2i", 0.1139, 0.5651, 0.0417], ["H", "2i", 0.1076, 0.0753, 0.0021], ["H", "2i", 0.1464, 0.6362, 0.4763], ["H", "2i", 0.2151, 0.0227, 0.6404], ["H", "2i", 0.2679, 0.5975, 0.8526], ["H", "2i", 0.2247, 0.8318, 0.1388], ["H", "2i", 0.2745, 0.1207, 0.8219], ["H", "2i", 0.2796, 0.5174, 0.6658], ["H", "2i", 0.2859, 0.8101, 0.3441], ["H", "2i", 0.446, 0.4342, 0.2743], ["H", "2i", 0.4448, 0.0757, 0.2253], ["Cl", "2i", -0.0022, 0.5927, 0.2619], ["Cl", "2i", -0.0021, 0.1588, 0.2266]], "relaxed_in": "r²SCAN+rVV10", "before_relaxation": {"source": "a measured one from the Crystallography Open Database", "space_group": "P-1", "cell": {"a": 8.11, "b": 8.653, "c": 12.254, "alpha": 81.02, "beta": 86.02, "gamma": 73.29}, "sites": [["Zn", "2i", 0.1554, 0.3317, 0.2492], ["C", "2i", 0.2022, 0.1582, 0.4733], ["C", "2i", 0.23, 0.4754, 0.0267], ["C", "2i", 0.2436, 0.9754, 0.9849], ["C", "2i", 0.2644, 0.1011, 0.5801], ["C", "2i", 0.28, 0.6672, 0.5063], ["C", "2i", 0.3077, 0.4956, 0.9211], ["C", "2i", 0.3171, 0.8447, 0.0597], ["C", "2i", 0.3216, 0.0025, 0.8809], ["C", "2i", 0.3438, 0.6047, 0.6122], ["C", "2i", 0.3616, 0.7565, 0.4325], ["C", "2i", 0.4247, 0.2745, 0.4297], ["C", "2i", 0.4484, 0.2399, 0.0728], ["C", "2i", 0.4734, 0.8968, 0.8517], ["C", "2i", 0.4747, 0.7336, 0.0329], ["C", "2i", 0.4869, 0.2127, 0.5374], ["C", "2i", 0.4888, 0.6326, 0.6447], ["N", "2i", 0.2791, 0.2431, 0.3985], ["N", "2i", 0.2978, 0.3498, 0.1019], ["N", "2i", 0.4048, 0.1248, 0.6125], ["N", "2i", 0.4523, 0.397, 0.8907], ["H", "2i", 0.1034, 0.1355, 0.4544], ["H", "2i", 0.1287, 0.552, 0.0439], ["H", "2i", 0.14, 0.048, 0.0031], ["H", "2i", 0.1803, 0.6474, 0.4861], ["H", "2i", 0.2037, 0.0441, 0.6301], ["H", "2i", 0.253, 0.584, 0.8701], ["H", "2i", 0.2639, 0.8281, 0.1285], ["H", "2i", 0.2696, 0.0934, 0.831], ["H", "2i", 0.2864, 0.5432, 0.6612], ["H", "2i", 0.3179, 0.7973, 0.3623], ["H", "2i", 0.4699, 0.4093, 0.2846], ["H", "2i", 0.4757, 0.0845, 0.2177], ["Cl", "2i", 0.0094, 0.5879, 0.2647], ["Cl", "2i", 0.0176, 0.1481, 0.2329]]}}, "values": {"formation_energy_eV_per_atom": -0.095, "energy_above_hull_meV_per_atom": 232, "cohesive_energy_eV_per_atom": 5.09, "band_gap_eV": 2.38, "gap_is_direct": false, "least_direct_gap_eV": 2.4, "density_g_per_cm3": 1.73, "volume_Å3_per_atom": 10.89, "magnetic_order": "none", "covalent_groups_of_non_metals_per_formula_unit": {"C8H6N2": 2}, "dimensions_of_bonding": 0, "is_polar": false, "nearest_neighbours_Å": {"C–H": 1.08, "C–N": 1.31, "Zn–N": 2.06, "Zn–Cl": 2.23}, "neighbours": {"Zn": "2 N at 2.06 Å and 2 Cl at 2.23 and 2.24 Å [ZnN₂Cl₂ tetrahedron, angles 102 to 120°]", "C1, C2, C4 and C6": "1 H at 1.08 to 1.09 Å, 1 N at 1.31 to 1.32 Å and 1 C at 1.41 Å (N–C–C 122 to 123°)", "C3, C5, C7, C8, C9, C10, C13 and C16": "1 H at 1.08 to 1.09 Å and 2 C at 1.37 to 1.41 Å (C–C–C 119 to 121°)", "C11, C12, C14 and C15": "1 N at 1.35 to 1.37 Å and 2 C at 1.40 to 1.43 Å", "N1 and N2": "2 C at 1.32 to 1.37 Å (118° apart) and 1 Zn at 2.06 Å", "N3 and N4": "2 C at 1.31 to 1.36 Å (117° apart)", "H1, H2, H3, H4, H5, H6, H7, H8, H9, H10, H11 and H12": "1 C at 1.08 to 1.09 Å", "Cl1 and Cl2": "1 Zn at 2.23 to 2.24 Å"}, "lowest_mixture_of_other_formulas": [{"formula": "C", "share_of_atoms": 0.457}, {"formula": "Zn2(NH3)2(NH2)3Cl", "space_group": "P2_12_12", "share_of_atoms": 0.286, "formation_energy_eV_per_atom": -0.512, "structure_is_from": "OQMD"}, {"formula": "NH4Cl", "space_group": "P-43m", "share_of_atoms": 0.257, "formation_energy_eV_per_atom": -0.706, "structure_is_from": "the Materials Project"}], "energy_above_that_mixture_meV_per_atom": 232}, "measured": ["Measured at 295 K: a = 8.110 Å, b = 8.653 Å, c = 12.254 Å, α = 81.02°, β = 86.02° and γ = 73.29° (Markowitz et al., Acta Crystallographica E, 2006; COD 2209250). The relaxed volume is 6.3% smaller. In the measured cell, the relaxed fractional coordinates put every atom but H within 0.19 Å of its measured place, and every H within 0.36 Å. A measured place of H is often rough, above all where it was found with X-rays, which hardly see H and put it too near the atom that it is bonded to."], "notes_on_the_results": {"notes": ["DFT reaches this structure both by itself and after a learned potential has taken the relaxation's first steps. No distortion of lower symmetry was looked for, except any that an order of spins or orbitals brings, so the crystal may be unstable against one.", "Its volume ends 6% smaller than in the measured structure from which it began. The calculation leaves out thermal and zero-point expansion.", "The strongest bonds, judged by their lengths, form separate ZnC₁₆N₄H₁₂Cl₂ groups, and the shortest contact between those is H–H at 2.36 Å. Between atoms other than H it is C–N at 3.16 Å.", "No moments survive from a start with parallel spins.", "The band gap is indirect, from Γ to the zone-boundary point k = (0, 0.5, 0.5). The least direct gap lies at the zone-boundary point k = (0, 0.5, 0.5). Here k is in the reciprocal axes of the conventional cell."]}, "run_times": {"relaxation_and_ground_state": ["The learned potential PET-MAD, first guess at the structure, which DFT may not use (70 atoms): 36 s on 4 vCPUs (Intel Xeon).", "r²SCAN+rVV10 single point, 2 runs (70 atoms, 12 k-points, spin-polarised): 16 to 27 s each on 16 vCPUs (Intel Xeon).", "r²SCAN+rVV10 relaxation, 5 runs (70 atoms): from 19 s (12 k-points, 2 steps) to 76 s (12 k-points, 14 steps) on 16 vCPUs, summing to 2.9 min.", "r²SCAN+rVV10 single point with band energies, 3 runs (70 atoms, 12 k-points): from 14 s (bands at 37 k-points) to 51 s (bands at 65 k-points) on 16 vCPUs, summing to 97 s.", "Together these used 87 vCPU-minutes."]}}